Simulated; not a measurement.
{"formula": "Mg", "space_group": "I4/mmm", "property": "electric field gradients and quadrupole couplings", "method": {"name": "r²SCAN", "program": "dft", "known_error": "In our tests on 74 crystals, 83 quadrupole couplings of various elements lay typically 10% from the measured ones, and within 25% four times in five, though small ones can be far off."}, "notes": ["The gradients are for atoms at rest. Vzz is the tensor's principal value of largest size. A coupling is the size of eQVzz/h, for the isotope's tabulated quadrupole moment Q (Stone, IAEA, INDC(NDS)-0833, 2021).", "The remaining notes are on the crystal's structure and ground state.", "A real form can lie above another if it is made at high pressure or temperature. DFT can also misrank two forms, as r²SCAN puts rutile above anatase, and hcp Co above bcc."], "structure": {"cell": {"a": 3.614, "c": 3.448}, "sites": [["Mg", "2a", 0, 0, 0]], "relaxed_in": "r²SCAN", "starting_structure": "a calculated one from the Materials Project"}, "values": {"sites": {"Mg": {"Vzz_1e21_V_per_m2": -0.13, "asymmetry": 0.0, "Vzz_axis": "along c (towards a neighbouring Mg)", "isotope": "25Mg", "quadrupole_coupling_size_MHz": 0.622, "highest_NQR_line_MHz": 0.187}}}, "measured": ["Measured on Mg (P63/mmc): quadrupole coupling 0.324 MHz (for Mg, for ²⁵Mg, at 4.2 K, by nuclear magnetic resonance, on a polycrystal)."], "ground_state": {"method": "r²SCAN", "program": "dft", "energy_above_hull_meV_per_atom": 27, "magnetic_order": "none"}, "notes_on_the_results": {"notes": ["The remaining notes are on the crystal's structure and ground state.", "Another structure of this formula, a measured one (COD 9012001) in space group P6_3/mmc, lies 27 meV per atom below the crystal."]}, "run_times": {"this_property": ["r²SCAN single point with electric field gradients, 2 runs (1 atom): 7 s (26×26×26 k-mesh) and 14 s (36×36×36 k-mesh) on 4 vCPUs (AMD EPYC)."]}}